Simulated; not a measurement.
{"formula": "LaCuGe", "space_group": "I4_1md", "property": "Bader charges", "method": {"name": "r²SCAN, with Bader's analysis of the density", "program": "our DFT code", "known_error": "In our tests on over 100 crystals, our DFT code's and VASP's mean charges of an element differed by 0.01 e in the median, and by about 0.3 e at most, in perchlorates, where our DFT code's match a calculation with all the electrons."}, "notes": ["A Bader charge is not an oxidation state: in a salt it's usually smaller, and in an alloy it also counts how the atoms share the space.", "Our own script averages the atoms' charges, and gives any maximum of the density on a bond between two like atoms of a non-metal or metalloid to those atoms.", "Electrons between the atoms, as in an electride, count as an atom's unless the density has a maximum there."], "caution": "The crystal's structure or ground state is in some doubt; see the notes after the results.", "structure": {"cell": {"a": 4.235, "c": 14.731}, "sites": [["La", "4a", 0, 0, 0], ["Cu", "4a", 0, 0, 0.4144], ["Ge", "4a", 0, 0, 0.582]], "relaxed_in": "r²SCAN", "starting_structure": "a calculated one from the Alexandria database"}, "values": {"mean_charges_e": {"La": 1.53, "Cu": -0.46, "Ge": -1.07}, "mean_basin_volumes_Å3": {"La": 22.9, "Cu": 18.3, "Ge": 24.9}}, "ground_state": {"method": "r²SCAN", "program": "our DFT code", "energy_above_hull_meV_per_atom": 34, "magnetic_order": "none"}, "notes_on_the_results": {"notes": ["The remaining notes are on the crystal's structure and ground state.", "The crystal lies 34 meV per atom above another structure of this formula, one built by analogy with a form of CeCuGe, in space group P6_3/mmc."]}, "run_times": {"this_property": ["Our DFT code, r²SCAN single point with Bader charges (6 atoms, 800 k-points): 24 s on 4 vCPUs (AMD EPYC)."]}}